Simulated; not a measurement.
{"formula": "Cs3AmSb2O6", "space_group": "P-3m1", "property": "relaxed structure and formation energy", "method": {"name": "r²SCAN", "program": "dft", "known_error": "On compounds of Pa to Cm in our tests, with or without rVV10, it missed over 50 measured formation enthalpies by 0.07 to 0.08 eV per atom and 147 volumes by 2.2% on average."}, "notes": ["DFT took every step of the relaxation. No distortion of lower symmetry was looked for, except any that an order of spins or orbitals brings, so the crystal may be unstable against one.", "The values with spin–orbit coupling rest on a further run, with no atom moved and the spins started along c. All the others leave it out. With Pa to Cm we haven't tested the coupling's effect on the formation energy against measurement, and it can differ much between functionals and between programs.", "The hull is built from a list of measured and predicted phases of these elements, in the same method. Most of those were relaxed by a learned potential and then loosely by DFT, which in a few left the potential's cell as it was.", "In our tests the cohesive energies of Th to Cm missed by up to 1 eV per atom.", "The density takes Am's mass number as 243.", "A label such as Cs1 counts that element's sites, in the structure's order.", "Our list of phases has no other structure of this formula, so none was compared.", "Nearly all the compounds of Am from which the hull is built are copies of like elements' compounds, so a missing competing phase is likelier than usual.", "A partly filled 5f shell has several states in r²SCAN, and a calculation can end in one that is up to 0.1 eV per atom above the lowest, with another gap and another ranking of the magnetic orders. In our tests against measurement, r²SCAN bound trivalent americium too weakly, by about 0.8 eV for each Am atom, and tetravalent by 0.4. So it can make americium divalent where it really isn't.", "The moments on americium are the spins alone, without the orbital moment. In trivalent americium, the usual kind, the orbital moment cancels the spin, so americium may really have no moment.", "Americium has no stable isotope, so this crystal is radioactive.", "Its two gaps alone don't show whether spin–orbit coupling has inverted the bands.", "With spin–orbit coupling a gap in r²SCAN is usually too narrow, unless the bands are inverted, so it needn't be nearer the real one than the gap without.", "r²SCAN can choose the wrong magnetic order, or give one to a crystal that really has none."], "caution": "Some of these results are doubtful; see the notes after them.", "values": {"formation_energy_eV_per_atom": -1.995, "energy_above_hull_meV_per_atom": 0, "cohesive_energy_eV_per_atom": 4.2, "band_gap_eV": 0.59, "gap_is_direct": false, "least_direct_gap_eV": 0.71, "density_g_per_cm3": 5.89, "volume_Å3_per_atom": 23.05, "magnetic_order": "ferromagnetic", "kind_of_order_is_decided_in_this_method": false, "net_moment_μB_per_formula_unit": 6.0, "formation_energy_with_spin_orbit_eV_per_atom": -2.003, "band_gap_with_spin_orbit_eV": 0.31, "dimensions_of_bonding": 3, "is_polar": false, "nearest_neighbours_Å": {"Sb–O": 1.94, "Am–O": 2.37, "Cs–O": 3.18}, "neighbours": {"Cs1": "6 O at 3.24 Å", "Cs2": "9 O (6 at 3.18 and 3 at 3.21 Å)", "Am": "6 O at 2.37 Å [AmO₆ octahedron]", "Sb": "3 O at 1.94 Å [SbO₃ trigonal pyramid]", "O": "1 Sb at 1.94 Å, 1 Am at 2.37 Å and 4 Cs (2 at 3.18, 1 at 3.21 and 1 at 3.24 Å)"}, "shortest_distances_of_other_pairs_Å": {"Cs–Sb": 3.61, "Cs–Am": 3.91}, "lowest_mixture_of_other_formulas": [{"formula": "Cs4Sb2O5", "space_group": "Pnma", "share_of_atoms": 0.568, "formation_energy_eV_per_atom": -1.652, "structure_is_by_analogy": true}, {"formula": "Am6SbO12", "space_group": "R-3", "share_of_atoms": 0.264, "formation_energy_eV_per_atom": -2.997, "structure_is_by_analogy": true}, {"formula": "CsSbO2", "space_group": "C2/c", "share_of_atoms": 0.151, "formation_energy_eV_per_atom": -1.635, "structure_is_from": "the Materials Project"}, {"formula": "CsSb2", "space_group": "C2/m", "share_of_atoms": 0.018, "formation_energy_eV_per_atom": -0.461, "structure_is_by_analogy": true}], "energy_above_that_mixture_meV_per_atom": -12}, "structure": {"cell": {"a": 6.358, "c": 7.9}, "sites": [["Cs", "1a", 0, 0, 0], ["Cs", "2d", "1/3", "2/3", 0.3286], ["Am", "1b", 0, 0, 0.5], ["Sb", "2d", "1/3", "2/3", 0.7849], ["O", "6i", 0.1765, 0.8235, 0.6717]], "relaxed_in": "r²SCAN", "before_relaxation": {"source": "a guess, made by putting other elements into another crystal's structure, with its cell estimated from like compounds, by learned potentials and a fit to DFT's volumes", "space_group": "P-3m1", "cell": {"a": 6.357, "c": 7.966}, "sites": [["Cs", "1a", 0, 0, 0], ["Cs", "2d", "1/3", "2/3", 0.3299], ["Am", "1b", 0, 0, 0.5], ["Sb", "2d", "1/3", "2/3", 0.7848], ["O", "6i", 0.1758, 0.8242, 0.673]]}}, "notes_on_the_results": {"notes": ["Through its 6 O, Am shares corners with 6 Sb. Through its 3 O, Sb shares corners with 3 Am. That count leaves out Cs.", "The formation energy is relative to bcc Cs, distorted double hcp Am (antiferromagnetic in r²SCAN, unlike the real metal), rhombohedral Sb and O₂ molecules.", "The relaxed crystal is itself among the listed phases, one built by analogy with a form of Cs₃NdSb₂O₆.", "The magnetic order is undecided, since the lowest states are too close to rank with confidence.", "The gap depends on the order: in r²SCAN and on the same k-points, another state, with opposed spins and no net moment, has a gap that is 0.05 eV wider.", "The band gap is indirect, from A to H. Both edges of the gap belong to the majority spin. The least direct gap within one spin lies at H. r²SCAN puts the filled 5f levels of americium too high and the empty ones too low, so the real gap may be much wider than r²SCAN's, as it was by 1.5 to 2 eV in our tests of three dioxides."]}, "run_times": {"relaxation_and_ground_state": ["r²SCAN single point, 4 runs (12 atoms, spin-polarised): from 33 s (36 k-points) to 58 s (144 k-points) on 4 vCPUs (Intel Xeon), summing to 3.0 min.", "r²SCAN single point, 4 runs (24 atoms, spin-polarised): from 19 s (50 k-points, light settings) to 39 s (72 k-points, light settings) on 16 vCPUs (Intel Xeon), summing to 1.8 min.", "r²SCAN relaxation (12 atoms, 100 k-points, spin-polarised, 6 steps): 63 s on 16 vCPUs (Intel Xeon).", "r²SCAN single point with band energies, 2 runs (12 atoms, 144 k-points, spin-polarised): 17 s (bands at 24 k-points) and 32 s (bands at 85 k-points) on 16 vCPUs (Intel Xeon).", "r²SCAN single point with band energies (12 atoms, 4×4×4 k-mesh, bands at 13 k-points, spin-polarised): 43 s on 4 vCPUs (Intel Xeon).", "r²SCAN+SOC single point with band energies, 2 runs (12 atoms, 4×4×4 k-mesh): 2.4 min (bands at 13 k-points) and 4.4 min (with a search for the band edges over many further k-points) on 16 vCPUs (Intel Xeon).", "Together these used 3.0 vCPU-hours."]}}